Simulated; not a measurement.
{"formula": "Ti3O3N2", "space_group": "Cm", "property": "point defect", "of": {"defect": "Ti vacancy", "site": ["Ti", "2a", 0, 0, 0]}, "method": {"name": "r²SCAN supercell at one k-point, searched from several starting structures in PBEsol, corrected for its size, and set against HSE06's band edges", "program": "VASP 6.6.1, with our DFT code for the band edges and the permittivity, and pydefect 0.10.1 for the correction"}, "notes": ["At a charge of −2 or above, the vacancy's holes can bond the anions around it in many ways. So further starting structures brought those anions together, or moved one towards the empty site. The most promising new structures, if any, were also relaxed in r²SCAN, and count where it finds them clearly lower. A still lower one isn't ruled out.", "Only the nearest neighbours are listed, so longer bonds may be left out. In such a compound of Ti, HSE06's gap may be too wide as well as too narrow, and the levels' depths err with it. The edges' error also passes into the formation energies of charged states, and of those with a shallow or localised carrier.", "The remaining notes are on the crystal's structure and ground state.", "The gap in r²SCAN is typically 20 to 30% too narrow, by our tests."], "caution": "Some of these results are doubtful; see the notes after them.", "values": {"host_band_gap_eV": 2.98, "stable_charges": null, "transition_levels": [{"charges": "+2/+1", "above_valence_band_eV": null, "below_conduction_band_eV": null}, {"charges": "+1/-4", "above_valence_band_eV": null, "below_conduction_band_eV": null}], "formation_energy_with_fermi_level_at_valence_band_top_eV": {"+2": -0.04, "+1": null, "0": 4.29, "-1": 6.21, "-3": 10.25, "-4": 11.53}, "formation_energy_with_fermi_level_in_mid_gap_eV": null, "growth_for_these_energies": {"chemical_potentials_from_elements_at_0_K_eV": {"Ti": -3.98}, "in_equilibrium_with": ["the phases into which the crystal would decompose, in its place", "solid Ti₈N₉ from our own calculations"]}}, "structure": {"cell": {"a": 9.812, "b": 3.777, "c": 9.899, "beta": 90.57}, "sites": [["Ti", "2a", 0, 0, 0], ["Ti", "2a", 0.0079, 0, 0.3932], ["Ti", "2a", 0.0652, 0, 0.6951], ["Ti", "2a", 0.675, 0, 0.1936], ["Ti", "2a", 0.7204, 0, 0.4966], ["Ti", "2a", 0.73, 0, 0.8882], ["O", "2a", 0.1121, 0, 0.1842], ["O", "2a", 0.5503, 0, 0.0184], ["O", "2a", 0.6155, 0, 0.6898], ["O", "2a", 0.8186, 0, 0.3256], ["O", "2a", 0.909, 0, 0.8215], ["O", "2a", 0.9099, 0, 0.559], ["N", "2a", 0.1694, 0, 0.8663], ["N", "2a", 0.1708, 0, 0.5209], ["N", "2a", 0.5591, 0, 0.3649], ["N", "2a", 0.8192, 0, 0.0599]], "relaxed_in": "r²SCAN", "starting_structure": "a calculated one from the Alexandria database"}, "ground_state": {"method": "r²SCAN", "program": "our DFT code", "energy_above_hull_meV_per_atom": 36, "magnetic_order": "none"}, "notes_on_the_results": {"notes": ["Charges from +2 to −4 were calculated, in a supercell of 80 atoms whose images lie 9.8 Å apart. There, at one mean-value k-point, away from Γ, VASP relaxed 65 defect structures with PBEsol, and then, with r²SCAN, the best at each charge that the defect held. A relaxation stops, often at its first step in the second functional, once it is predicted to gain under 4 meV more in the first or 8 meV in the second, and that gain is counted. One that runs out of steps may have up to 50 meV left. The size correction (after Kumagai and Oba) uses a static permittivity of 26 to 57 by axis. Of three sites it is on the one that is lowest at a charge of −4, by 0.23 and 0.48 eV in PBEsol. Its other charges were started only there, and on another site its levels may differ. Of the six sites that Ti has, only three were calculated.", "Aligned by the mean electrostatic potential, HSE06's valence-band top lies 0.41 eV below r²SCAN's, and its conduction-band bottom 0.51 eV above r²SCAN's, whose gap is 2.06 eV with the supercell's settings. Unless it is said below, a deep level stays put while those edges move, so its depth changes by that edge's shift.", "The level (+1/−4) isn't settled: at a charge of +1, the search for a trapped electron found only one that has at most a quarter of its orbital on any one atom, and whose depth this method can't give. Whatever that state's energy, the charges +2 and 0 cross 2.17 eV above the valence-band top and 0.81 eV below the conduction-band bottom. The charge of −4 may not be stable at all, since the state at a charge of +1 may lie lower.", "At a charge of −4, its 2 nearest N (at first 1.88 to 2.13 Å away) move by 0.1 to 0.3 Å outwards, and its 4 nearest O (at first 1.96 to 2.12 Å away) move about 0.15 Å outwards. At a charge of +2, one N atom nearby moves 2.8 Å, into the empty site, and then has 1 N at 1.12 Å.", "At a charge of 0 it or the atoms near it can rearrange, but the best such structure that was found misses being stable by 0.48 eV where it comes nearest: one N atom nearby moves 1.3 Å, and then has 1 N at 1.22 Å, while one other N atom moves 0.8 Å towards the site.", "By these energies the crystal can't form from N₂ and O₂ at 1000 K and 1 bar (−1.03 eV for N and −1.10 eV for O), so, of the growths that its competing phases allow, the one that needs the least of those gases is taken, whether or not it is the best. These energies put the crystal 36 meV per atom above its competing phases of other formulas, so it is taken as level with them, which narrows the chemical potentials' range or fixes them.", "These further numbers aren't settled. A state at a charge of +1 isn't counted, since a carrier might trap itself more deeply. If it is counted, then by r²SCAN's own states, at +2, +1, 0, −1, −2, −3 and −4, (+2/−4) lies 1.05 eV below the conduction-band bottom, and the metastable (+2/+1) lies 0.29 eV below the conduction-band bottom. At a charge of +1 the search for a trapped electron found one that is bound by 0.17 eV, but only 19% of it lies on its leading atom. The distortion that traps the electron costs 0.47 eV, so that its light would peak at 2.34 eV.", "There is only a bound on the energy at a charge of +1, so the levels on either side aren't settled, and nor is the energy in mid-gap.", "These numbers aren't settled, and are only for information. The charges that came out stable are +2 and −4. With the Fermi level at the valence-band top, the formation energy came out at 2.88 eV or less at a charge of +1. A bound isn't a run's energy, but that of the next charge with a weakly bound carrier added. Counted from the valence-band top, the runs put the level (+2/−4) at 1.93 eV. In mid-gap the formation energy came out at 2.94 eV.", "With the Fermi level at the valence-band top, the formation energy is 9.02 eV at a charge of −2. By these runs that charge is never stable.", "With the Fermi level less than 0.02 eV above the valence-band top, or less than 0.09 eV below the conduction-band bottom, its energy is below zero, so it would form until it had pushed the Fermi level back.", "The remaining notes are on the crystal's structure and ground state.", "Another structure of this formula, one from the Materials Project in space group Cm too but with its atoms arranged differently, lies 26 meV per atom below the crystal."], "on_the_method": {"known_error": "This sort of defect wasn't checked systematically, but donors' levels deeper than 0.1 eV were 0.4 eV from measured ones on average, and anion vacancies' 0.6 eV; formation energies were 0.5 eV off for Schottky and Frenkel pairs, nearly all in halides, and a like calculation of neutral oxygen vacancies was 0.8 eV off."}}, "run_times": {"this_property": ["Our DFT code, r²SCAN single point (16 atoms, 48 k-points): 12 s on 4 vCPUs (AMD EPYC).", "Our DFT code, HSE06 single point with band energies (16 atoms, 60 k-points, bands at 4 k-points): 2.1 min on 16 vCPUs (AMD EPYC).", "Our DFT code, r²SCAN single point with band energies (16 atoms, 108 k-points, bands at 4 k-points): 21 s on 4 vCPUs (AMD EPYC).", "Our DFT code, r²SCAN DFPT Γ-point phonons, permittivity and Born charges with their ground state (16 atoms, 80 k-points, further k-points of its own for the field's response): 61 s on 16 vCPUs (AMD EPYC).", "pydefect, finite-size charge corrections, 63 runs: 2 to 5 s each on 4 vCPUs, summing to 2.4 min.", "Its runs, timed or not, include those on the perfect crystal, and any on an element, but not those behind its hull of competing phases."]}}